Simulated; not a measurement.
{"formula": "Ni3Pt2Ga8", "space_group": "Cmmm", "property": "optical response and colour of a metal", "method": {"name": "r²SCAN", "program": "dft", "known_error": "In our tests on 21 metals, its reflectance near 633 nm missed the measured one by 4 percentage points in the median, but by 19 to 28 in copper, TiN and AuAl₂, and in an earlier test by 38 in VN."}, "notes": ["The spectrum is that of independent particles, without local fields or spin–orbit coupling. The free electrons' damping isn't calculated, but taken as 0.1 eV. The transitions between bands are smeared by 0.1 eV, and their lifetimes, which would smooth peaks and dips, are left out.", "A reflectance is a flat surface's at normal incidence, and the colour is that of its mirror reflection in daylight. They and ε are means over polarisations. The film is free-standing and has that mean ε, and the sunlight is AM1.5G. The sphere is far smaller than the wavelength, and a value for a range is a mean over photon energy.", "The lowest plasmon is taken as the first energy at which ε₁ rises through zero with an ε₂ under 2, or under 5 if that zero is sharp. The strongest peak of energy loss can lie far higher. Over 8 eV ε₁ often grazes zero, so the plasmon can be many eV wide, and another zero could have counted. Its energy hasn't been tested against measurement."], "structure": {"cell": {"a": 8.036, "b": 12.192, "c": 4.007}, "sites": [["Ni", "2a", 0, 0, 0], ["Ni", "4h", 0.2371, 0, 0.5], ["Pt", "4i", 0, 0.2563, 0], ["Ga", "4j", 0, 0.1273, 0.5], ["Ga", "4j", 0, 0.3904, 0.5], ["Ga", "8p", 0.2475, 0.3813, 0]], "relaxed_in": "r²SCAN", "starting_structure": "a calculated one from the Alexandria database"}, "values": {"unscreened_plasma_energy_of_free_electrons_eV": 5.81, "least_unscreened_plasma_energy_over_polarisations_eV": 5.26, "polarisation_of_plasmon_and_onset": "along b", "lowest_plasmon_eV": 15.23, "interband_onset_eV": null, "reflectance_percent": {"450 nm": 48, "550 nm": 51, "633 nm": 59, "650 nm": 62}, "permittivity_at_633_nm": {"ε1": -6.3, "ε2": 11}, "interband_ε2": {"0.5 eV": 104, "0.75 eV": 59, "1 eV": 34, "1.25 eV": 20, "1.5 eV": 16, "2 eV": 11, "3 eV": 12, "5 eV": 7.4}, "plasmonic_quality_−ε1/ε2_at_633_nm": 0.58, "colour_CIELAB": {"L*": 77, "a*": 4, "b*": 4, "C*": 6}, "sunlight_absorbed_by_an_opaque_piece_percent": 32, "daylight_through_a_10_nm_film_percent": 35, "width_of_hyperbolic_range_eV": 0.0, "absorption_of_a_small_sphere_in_water_um2_per_um3": {"400 to 700 nm": 20, "700 to 1350 nm": 3.9}, "mean_interband_ε2_from_800_to_2500_nm": 40}, "ground_state": {"method": "r²SCAN", "program": "dft", "energy_above_hull_meV_per_atom": 63, "magnetic_order": "none"}, "notes_on_the_results": {"notes": ["The free electrons' plasma energy is 5.81 eV (5.3 along a, 6.1 along b and 6.0 along c). The plasmon is given for light polarised along b, where the crystal conducts best. With the transitions between bands, the lowest plasmon lies at 15.23 eV, where that polarisation's ε₁ rises through zero and ε₂, with the free electrons' part, is 0.90.", "Up to 8 eV, the mean ε₂ of the transitions between bands has a local peak of 13 at 3.3 eV. For light polarised along b, the ε₂ of the transitions between bands is already over 1 at 0.3 eV, the lowest energy that is looked at, so no onset is given. A clear window, in which it stays under 1 just above the plasmon, is looked for only where the plasmon lies under 5 eV.", "At 633 nm, depending on the polarisation, it reflects 56% along a, 61% along b and 60% along c, a contrast of 4 points by the unrounded values.", "The absorption of a small sphere of it in water has no strong, clear peak between 0.5 and 5 eV, but rises to 67 μm² per μm³ by 5 eV. The sphere's plasmon needs ε₁ near −3.5 and a small ε₂.", "From 2.93 eV to 3.36 eV, ε₁ is negative for one polarisation and positive for another, and that is the widest of several such stretches. But to count as hyperbolic it has to be larger in size than ε₂ in both, and no such range is 0.05 eV wide. Within that stretch it comes nearest at 3.20 eV, where ε is −0.96 + 13i along a, −2.8 + 14i along b and 1.1 + 12i along c."]}, "run_times": {"this_property": ["r²SCAN single point with independent-particle optics (13 atoms, 324 k-points, 185 bands, k·p interpolation between the k-points): 3.8 min on 4 vCPUs (Intel Xeon)."]}}